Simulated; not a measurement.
{"formula": "CuPtPSe2", "space_group": "Cmc2_1", "property": "band gap", "method": {"name": "HSE06, without phonons or spin–orbit coupling, but for the values that name the coupling", "program": "dft", "known_error": "In our tests on nine compounds of Pd, Pt or Ir without moments, none an oxide, fluoride or chloride, HSE06 missed the measured gap by 0.3 eV on average, either way."}, "notes": ["HSE06's band edges were sought on its k-mesh, at points where the ground state's bands lie at or near their edges, and where its own levels pointed to a narrower gap. So a place that symmetry doesn't fix is usually taken from those bands, and is only rough.", "The change that spin–orbit coupling makes to the gap is from HSE06 made self-consistent with it.", "Coordinates of k are in the reciprocal axes of the conventional cell.", "The remaining notes are on the crystal's structure and ground state.", "r²SCAN puts Cu's and Ag's filled d levels too high, so such a compound's gap is typically 0.6 to 1.1 eV too narrow, and can close."], "structure": {"cell": {"a": 3.806, "b": 16.399, "c": 5.934}, "sites": [["Cu", "4a", 0, 0.0491, 0], ["Pt", "4a", 0, 0.3136, 0.0148], ["P", "4a", 0, 0.2656, 0.3984], ["Se", "4a", 0, 0.0872, 0.6196], ["Se", "4a", 0, 0.3789, 0.629]], "relaxed_in": "r²SCAN", "starting_structure": "a calculated one, made by putting other elements into a structure from the Materials Project or the Crystallography Open Database and relaxing it with the learned potential PET-OMat"}, "values": {"band_gap_eV": 0.14, "gap_type": "indirect", "valence_top_at": "zone-boundary point k = (0, 1, 0)", "conduction_bottom_at": "near k = (0.34, 0, 0.38)", "least_direct_gap_eV": 0.85, "least_direct_gap_at": "near k = (0, 1, 0.33)", "band_gap_with_spin_orbit_eV": 0.14, "least_direct_gap_with_spin_orbit_eV": 0.88}, "ground_state": {"method": "r²SCAN", "program": "dft", "energy_above_hull_meV_per_atom": 20, "band_gap_eV": 0.0, "band_gap_with_spin_orbit_eV": 0.0, "magnetic_order": "none"}, "run_times": {"this_property": ["HSE06 single point with band energies, 9 runs (10 atoms): from 41 s (48 k-points, bands at 6 k-points) to 1.9 min (135 k-points, bands at 9 k-points) on 16 vCPUs (AMD EPYC), summing to 10 min.", "HSE06 single point, 3 runs (10 atoms): from 48 s (48 k-points) to 2.9 min (135 k-points) on 16 vCPUs (AMD EPYC), summing to 4.8 min.", "HSE06+SOC single point with band energies, 3 runs (10 atoms, 80 k-points): from 4.6 min (bands at 6 k-points) to 4.9 min (bands at 2 k-points) on 32 vCPUs (AMD EPYC), summing to 14 min.", "Together these used 12 vCPU-hours."]}}